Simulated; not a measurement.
{"formula": "SrNiRuGe2", "space_group": "I-4m2", "property": "relaxed structure and formation energy", "method": {"name": "r²SCAN", "program": "dft", "known_error": "On alloys and other crystals with few anions or none in our tests, it missed measured formation enthalpies by 0.05 eV per atom and volumes by 1.5% on average. Its competing phases and elements may have used any of our builds. Put on one zero, their energies agreed within 0.13 meV per atom in nine of ten, but about one magnetic run in fifty ended in another state."}, "notes": ["A learned potential took the relaxation's first steps, and DFT finished it. No distortion of lower symmetry was looked for, except any that an order of spins or orbitals brings, so the crystal may be unstable against one.", "The hull is built from a list of measured and predicted phases of these elements, in the same method. Most of those were relaxed by a learned potential and then loosely by DFT, which in a few left the potential's cell as it was.", "In our tests the cohesive energies of 22 transition metals missed by 0.4 eV per atom on average, and a compound carries its elements' errors in proportion.", "The states at the Fermi level are averaged over about 0.1 eV.", "Our list of phases has no other structure of this formula, so none was compared."], "values": {"formation_energy_eV_per_atom": -0.541, "energy_above_hull_meV_per_atom": 0, "cohesive_energy_eV_per_atom": 4.64, "band_gap_eV": 0.0, "states_at_fermi_level_per_eV_per_atom": 0.31, "unenhanced_sommerfeld_coefficient_mJ_per_K2_per_mol_of_atoms": 0.72, "density_g_per_cm3": 7.03, "volume_Å3_per_atom": 18.54, "magnetic_order": "none", "dimensions_of_bonding": 3, "is_polar": false, "nearest_neighbours_Å": {"Ni–Ge": 2.4, "Ru–Ge": 2.4, "Sr–Ge": 3.26}, "neighbours": {"Sr": "8 Ge at 3.26 Å, 4 Ni at 3.45 Å and 4 Ru at 3.45 Å", "Ni": "4 Ge at 2.40 Å, 4 Ru at 2.89 Å and 4 Sr at 3.45 Å", "Ru": "4 Ge at 2.40 Å, 4 Ni at 2.89 Å and 4 Sr at 3.45 Å", "Ge": "2 Ni at 2.40 Å, 2 Ru at 2.40 Å, 1 Ge at 3.03 Å and 4 Sr at 3.26 Å"}, "lowest_mixture_of_other_formulas": [{"formula": "SrNi2Ge2", "space_group": "I4/mmm", "share_of_atoms": 0.5, "formation_energy_eV_per_atom": -0.521, "structure_is_from": "the Materials Project"}, {"formula": "SrRu2Ge2", "space_group": "Fddd", "share_of_atoms": 0.5, "formation_energy_eV_per_atom": -0.55, "structure_is_by_analogy": true}], "energy_above_that_mixture_meV_per_atom": -6}, "structure": {"cell": {"a": 4.082, "c": 11.126}, "sites": [["Sr", "2a", 0, 0, 0], ["Ni", "2c", 0, 0.5, 0.25], ["Ru", "2d", 0, 0.5, 0.75], ["Ge", "4e", 0, 0, 0.3637]], "relaxed_in": "r²SCAN", "before_relaxation": {"source": "a calculated one from the Open Quantum Materials Database", "space_group": "I-4m2", "cell": {"a": 4.141, "c": 10.887}, "sites": [["Sr", "2a", 0, 0, 0], ["Ni", "2c", 0, 0.5, 0.25], ["Ru", "2d", 0, 0.5, 0.75], ["Ge", "4e", 0, 0, 0.3668]]}}, "notes_on_the_results": {"notes": ["The formation energy is relative to fcc Sr (ferromagnetic in r²SCAN, unlike the real metal; the moments lower that metal by about 8 meV per Sr atom), ferromagnetic fcc Ni, hcp Ru and diamond Ge.", "The relaxed crystal is itself among the listed phases, one from OQMD.", "No lower state came from starting with parallel or opposed spins."]}, "run_times": {"relaxation_and_ground_state": ["The learned potential PET-OMat, first guess at the structure, which DFT may not use (5 atoms): 8 s on 4 vCPUs (Intel Xeon).", "r²SCAN single point, 10 runs: from 4 s (5 atoms, 400 k-points, light settings) to 20 s (10 atoms, 200 k-points, spin-polarised, light settings) on 4 vCPUs (AMD EPYC), summing to 86 s.", "r²SCAN single point (10 atoms, 288 k-points, spin-polarised, light settings): 20 s on 16 vCPUs (AMD EPYC).", "r²SCAN relaxation (5 atoms, 400 k-points, 6 steps): 10 s on 4 vCPUs (AMD EPYC).", "r²SCAN single point with band energies (5 atoms, 512 k-points, bands at 187 k-points): 16 s on 4 vCPUs (AMD EPYC).", "Together these used 13 vCPU-minutes."]}}